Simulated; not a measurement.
{"formula": "Sc3Au5", "space_group": "P-62m", "property": "optical response and colour of a metal", "method": {"name": "r²SCAN", "program": "dft", "known_error": "In our tests on 21 metals, its reflectance near 633 nm missed the measured one by 4 percentage points in the median, but by 19 to 28 in copper, TiN and AuAl₂, and in an earlier test by 38 in VN."}, "notes": ["The spectrum is that of independent particles, without local fields or spin–orbit coupling. The free electrons' damping isn't calculated, but taken as 0.1 eV. The transitions between bands are smeared by 0.1 eV, and their lifetimes, which would smooth peaks and dips, are left out.", "A reflectance is a flat surface's at normal incidence, and the colour is that of its mirror reflection in daylight. They and ε are means over polarisations. The film is free-standing and has that mean ε, and the sunlight is AM1.5G. The sphere is far smaller than the wavelength, and a value for a range is a mean over photon energy. The dip is the lowest clear local minimum from 390 to 750 nm, and its place is only rough.", "r²SCAN puts the filled d bands of Au too high, so any transitions from them begin too low, in a true metal by some tenths of an eV.", "The lowest plasmon is taken as the first energy at which ε₁ rises through zero with an ε₂ under 2, or under 5 if that zero is sharp. The strongest peak of energy loss can lie far higher. Over 8 eV ε₁ often grazes zero, so the plasmon can be many eV wide, and another zero could have counted. Its energy hasn't been tested against measurement."], "values": {"unscreened_plasma_energy_of_free_electrons_eV": 3.69, "least_unscreened_plasma_energy_over_polarisations_eV": 3.19, "polarisation_of_plasmon_and_onset": "along c", "lowest_plasmon_eV": 11.5, "interband_onset_eV": null, "reflectance_percent": {"450 nm": 45, "550 nm": 57, "633 nm": 48, "650 nm": 47}, "permittivity_at_633_nm": {"ε1": 1.9, "ε2": 16}, "dip_in_reflectance": {"wavelength_nm": 680, "reflectance_percent": 47}, "interband_ε2": {"0.5 eV": 95, "0.75 eV": 44, "1 eV": 37, "1.25 eV": 27, "1.5 eV": 15, "2 eV": 17, "3 eV": 9.3, "5 eV": 9.6}, "colour_CIELAB": {"L*": 79, "a*": -7, "b*": 8, "C*": 11}, "sunlight_absorbed_by_an_opaque_piece_percent": 40, "daylight_through_a_10_nm_film_percent": 26, "width_of_hyperbolic_range_eV": 0.0, "absorption_of_a_small_sphere_in_water_um2_per_um3": {"400 to 700 nm": 21, "700 to 1350 nm": 6.9}, "mean_interband_ε2_from_800_to_2500_nm": 40}, "structure": {"cell": {"a": 7.219, "c": 3.403}, "sites": [["Sc", "3f", 0.3906, 0, 0], ["Au", "2d", "1/3", "2/3", 0.5], ["Au", "3g", 0.7704, 0, 0.5]], "relaxed_in": "r²SCAN", "starting_structure": "a calculated one from the Alexandria database"}, "ground_state": {"method": "r²SCAN", "program": "dft", "energy_above_hull_meV_per_atom": 88, "magnetic_order": "none"}, "notes_on_the_results": {"notes": ["The free electrons' plasma energy is 3.69 eV (3.2 across c and 4.5 along c). The plasmon is given for light polarised along c, where the crystal conducts best. That polarisation's ε₁ first rises through zero at 1.81 eV, but with an ε₂ of 9.5 that is too damped to count as a plasmon. The lowest zero that is sharp, or has little loss, is the plasmon at 11.50 eV.", "Up to 8 eV, the mean ε₂ of the transitions between bands has local peaks of 20 at 2.1 eV and 10 at 5.2 eV. For light polarised along c, the ε₂ of the transitions between bands is already over 1 at 0.3 eV, the lowest energy that is looked at, so no onset is given. A clear window, in which it stays under 1 just above the plasmon, is looked for only where the plasmon lies under 5 eV.", "At 633 nm, depending on the polarisation, it reflects 51% across c and 43% along c, a contrast of 8 points.", "Between 0.5 and 5 eV, a small sphere of it in water absorbs with its most prominent peak at 3.20 eV, where its cross-section for each volume is 39 μm² per μm³ and ε is −0.73 + 6.8i for the polarisation that absorbs most. By 5 eV that cross-section has risen further, to 49. The sphere's plasmon needs ε₁ near −3.5 and a small ε₂.", "From 3.67 eV to 5.08 eV, ε₁ is negative for one polarisation and positive for another, and that is the widest of several such stretches. But to count as hyperbolic it has to be larger in size than ε₂ in both, and no such range is 0.05 eV wide. Within that stretch it comes nearest at 4.40 eV, where ε is 2.7 + 8.3i across c and −1.9 + 6.8i along c."]}, "run_times": {"this_property": ["r²SCAN single point with independent-particle optics (8 atoms, 468 k-points, 126 bands, k·p interpolation between the k-points): 1.8 min on 4 vCPUs (Intel Xeon)."]}}